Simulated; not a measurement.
{"title": "Selective deposition: Hf(NMe₂)₄ [tetrakis(dimethylamido)hafnium] on a layer of the inhibitor EtOH [ethanol] on bare Co(0001)", "layer": {"each_molecule_binds_by": "EtOH → C₂H₅O* + ½ H₂", "note": "The layer is taken as given here, whether or not it would form and last at a process's temperature."}, "notation": "A star marks what is bound to the surface, and an inhibitor's group is written as its formula in square brackets.", "series": [{"series": "Selective deposition: Hf(NMe₂)₄ [tetrakis(dimethylamido)hafnium] on a layer of EtOH [ethanol] on each surface", "what_changes": "the surface"}, {"series": "Selective deposition: each precursor on a layer of EtOH [ethanol] on bare Co(0001)", "what_changes": "the precursor"}, {"series": "Selective deposition: Hf(NMe₂)₄ [tetrakis(dimethylamido)hafnium] on a layer of each inhibitor on bare Co(0001)", "what_changes": "the inhibitor"}], "method": {"slab": "The slab was cut from the bulk crystal, with 4 atomic layers. The lowest 2 are held at the bulk's places. Its pattern was then repeated in a wider cell. Learned potentials proposed the layer's packing. For this record DFT relaxed all but the 56 held atoms of the slab's 176 (Co₁₁₂C₁₆H₄₀O₈), in a periodic cell of 13.03 by 13.03 Å at 120° (1.47 nm²) that is 30 Å high. Those atoms and that height are the full layer's.", "dft": "Plane-wave PAW DFT, with a cutoff of 540 eV (around which the plane waves fade out), a 2×2 mesh of k-points shifted from Γ by 0.5 and 0.5 of a step, Gaussian smearing of 0.2 eV and a dipole correction. Each gas is one molecule in a box, at the same cutoff. Structures were converged on r²SCAN+rVV10's own forces, to 0.05 eV/Å, or at worst 0.1, unless a doubt says otherwise, by our optimiser, in which a learned potential only chooses the next point. Each energy is then a single point with a search for lower electronic states, magnetic ones included. That search keeps the slab's magnetic order. The values in optB88-vdW and rev-vdW-DF2 are such single points on r²SCAN+rVV10's structures, and not those methods' own minima or saddles.", "search": "The structures were proposed by the potential PET-MAD (PET-MAD-S 1.6, learned from r²SCAN without spin), with D3(BJ) added. It binds molecules too strongly to a magnet, so its paths are less sure here. For binding, the whole precursor was dropped on the layer from up to 26 starts, and the lowest were briefly annealed with the layer. A reaction's own start counts as bound too, unless the potential's way in to it has a hump that would hinder it. A lower start behind such a hump is noted, or listed as a reaction if it binds by over 1.8 eV. Each search's energies count from the lowest, in DFT, of a few forms of the layer alone, among them any lower one that it had itself made. These reactions were searched, unless a note says otherwise: up to three sorts with the face itself, at the roomiest places that the layer leaves, and the likeliest of a few sorts of attack on the inhibitor. For each, the precursor was lowered into the layer from up to 26 starts, held with its bonds half made, and annealed. The lowest structures were climbed to saddles, or scanned along those bonds. Where the top was low, the precursor was also drawn back out by stages, to look for a higher point on its way in. DFT then converged the best path's top and its products, but didn't follow the path between them. A saddle has a negative curvature in DFT along the reacting bonds, and may have soft unstable motions besides. Where none was reached, the top is a structure that springs held, without the springs' energy, which can lie above or below the true saddle. Where the way in has a top too, the values are for the one whose free energy at 500 K is estimated to be higher, and each rate takes whichever is higher by its own method and temperature. A second learned potential also annealed some of the best structures, and its structure is used where DFT found that clearly lower. Where that had lowered a saddle much, its products were also relaxed from there, and are given if they're clearly lower. A lower pose or path, or another reaction altogether, may exist.", "warnings": "The optimiser's points go through the program's interface for dynamics, which can warn of a trajectory's energy whenever the search jumps to an unrelated structure. A real change of electronic state at a given structure shows against its single point, and is then listed as a doubt.", "states": "All of these are r²SCAN+rVV10's, unless a key names another method. An atom's number is its place in the cell, and a bonded neighbour is any atom within about 1.3 times the sum of the covalent radii, which at a saddle can be a mere contact. Energies count from the surface before the step, with any arriving gas far away. Atoms' moments are Hirshfeld's. The dipole is the whole cell's, and is positive where its positive end is on top. The room above a site is the mean distance to the inhibitors' nearest heavy atom from points 1.5, 3 and 4.5 Å above it, each counted up to 6 Å. Positions are those of the precursor and the atoms that hold it, with the vacuum along +z.", "rates": "Rates are by transition-state theory, from each named method's energies on r²SCAN+rVV10's structures, with a value for each temperature. The spread is the range of the methods' logarithms. rev-vdW-DF2 and optB88-vdW are close kin, so their agreement shows little. Gases are ideal, with their translation, rigid rotation, symmetry number and spin. Estimated vibrations come from a rule of ours, which turns a gas's rigid motions into soft vibrations and is fitted to calculated ones, so their prefactors are only typical ones. On 919 calculated states, most of them outside that fit, it misses the free energy's thermal part by 12% on average (about 13-fold in a rate at 280 °C), and by far more with bulky ligands, so it's shifted to match a like calculated state where there is one. For a bulky precursor that is bonded or reacting on an insulator's layer, that shift instead comes from fits of ours to how tightly its structure is held, made on about 4,000 calculated states. With each face left out in turn, they miss those states' thermal part by 5% on average (about threefold in a rate at 250 °C). They're less sure in the most crowded states, and at a top that is no saddle. On a conductor's layer the same fits are used, and are less sure, since they were made on insulators. They're corrected there by half of their mean miss on the clean face, for that precursor or else for others. Every site is taken to cover 0.2 nm², to match the calculated one, to ignore its neighbours and to trap each molecule that strikes it while it's empty. Desorption follows from that by detailed balance. “At once” marks a constant over kT/h, about 10¹³ s⁻¹, where this theory fails and no spread is given. A reaction's rate is how fast an unreacted site is converted for good, if that were its only reaction. A product can fall back until its by-product leaves, or until a further step uses it up, which is assumed to take a second. Only the time that a site spends unreacted is counted, so a rate can exceed that step's. An H atom that splits off an arriving molecule on a metal is assumed not to return. The rate includes the wait for a molecule, so it can't exceed the collisions, and methods that all reach that limit may still differ on the barrier. Tunnelling, other conformers and a weakly bound molecule's free gliding are left out, so the spread isn't the whole error. These are single steps on an ideal face, and not rates of growth."}, "known_errors": ["This method's transition states missed our check against measurements: r²SCAN+rVV10 put 18 of 19, mostly of small molecules on silicon and metals, lower against the gas than experiments do, and was off by 0.38 eV on average (76% of their mean size, or 3.7 decades in a rate at 250 °C), and rev-vdW-DF2 by 0.30 eV (59%). A second check judged r²SCAN+rVV10's mean errors by pass marks that we fixed beforehand. Its measurements are mostly of small molecules, and its desorptions mostly of weakly bound ones, near 200 K. The 55 free-energy barriers to desorption from metals were 22% off, mostly too high, which passes, but is no better than guessing one value for all (rev-vdW-DF2 was 30% off, mostly too low, and misses). Without Au and Ag r²SCAN+rVV10's error is 32%, which would miss. The 31 on bare oxides and graphite were 18% off, which passes (rev-vdW-DF2 was 29% off, and misses). The 20 prefactors of desorption were 1.5 decades off, mostly too high, which only just passes, but is no better than guessing one value for all. The 16 free-energy barriers to a first reaction on metals were 26% off, mostly too low, which misses (rev-vdW-DF2 was 26% off, mostly too low, and misses). The 14 free-energy barriers to a layer's decomposition on metals were 51% off, mostly too high, which misses, and is no better than guessing one value for all (rev-vdW-DF2 was 50% off, and misses). The worst was four times too high, in a perfect layer that left its fragments no free site, and 3 more layers gave no value. The 10 chances that a precursor reacts at a collision were 4.2 decades off, too high in 8, which misses, and is no better than guessing one value for all (rev-vdW-DF2 was 4.0 decades off, too high in 8, and misses). About half of those references are our estimates from the dose that saturates a face, whereas the calculation is for its best site. The 12 chances that H₂ or CH₄ reacts at a collision with a metal were 1.6 decades off, too high in 12, which passes (rev-vdW-DF2 was 1.0 decades off, too high in 10, and passes). The 43 full layers' densities were 27% off, which misses. On metals the outcome was right for 42 of 43 molecules that react on heating, and 18 of 27 that leave whole, which misses. Another 5 of its slowest cases hadn't ended. No rate was checked for a precursor of Mo, Ru or Hf, on a native oxide, or for any precursor on a layer.", "The layer is one packing in a small periodic cell, on an ideal slab, and a missing molecule repeats in every cell. A real layer has a range of gaps, and boundaries and dirt, and can spread aside to make room. A co-reactant can also change it, as by hydrolysing a silane's remaining ligands. So these numbers don't say whether a real film grows. No barrier in a layer has been checked against a measurement.", "Forty cases on layers were searched again, from another seed and with twice the effort. In r²SCAN+rVV10, 76 bound states moved by 0.06 eV on average (5% of the binding), and three were lower by 0.2 to 0.9 eV. 126 reactions' tops moved by 0.15 eV (13% of their mean distance from the gas's level): 12 were lower by 0.2 to 1.3 eV, and 14 higher by 0.2 to 1.0. So the fastest rate at 250 °C moved over a hundredfold on 17 of 75 faces. Both searches share their potentials and their rules for sites, and can miss the same path.", "Outside the rates, energies are electronic ones, extrapolated to no smearing, with no zero-point, thermal or entropy terms and no spin–orbit coupling. They hold for this slab and coverage, and the slab's size wasn't varied for this case.", "These are calculated steps on ideal slabs, and no forecast of whether or where a film grows, even where the methods agree. A rule that we built on such steps called 22 of 50 published cases of selective deposition rightly (44%), where always saying “no selectivity” gets 25."], "on_the_full_layer": {"the_layer_alone": {"room_above_the_roomiest_site_Å": 2.2, "moments_muB": {"cell": 202.62}, "work_function_eV": 2.89, "cell's_moment_by_method_muB": {"r²SCAN+rVV10": 202.6, "rev-vdW-DF2": 187.5, "optB88-vdW": 186.6}, "dipole_e_Å": 1.84}, "binding": {"value": {"quantity": "adsorption energy of the whole precursor, which is negative where it binds", "eV": {"r²SCAN+rVV10": -0.67, "optB88-vdW": -0.86, "rev-vdW-DF2": -0.58}, "agreement": "The slab's 3 methods with dispersion agree on the sign, and span 0.28 eV, or 42% of r²SCAN+rVV10's value."}, "held_by": "no bond or hydrogen bond, going by distances", "shortest_distances_Å": {"its Hf to an inhibitor's H": 3.33}, "height_of_its_Hf_above_the_undisturbed_layer's_highest_heavy_atom_Å": 3.9, "bader_charge_of_the_bound_molecule_e": 0.01}, "reactions": [{"sort": "scission of its Hf–NMe₂ bond", "equation": "Hf(NMe₂)₄ → Hf(NMe₂)₃* + NMe₂*", "outcome": "Its products didn't keep their bonds as DFT relaxed them."}, {"sort": "scission of one of its C–H bonds", "equation": "Hf(NMe₂)₄ → C₈H₂₃HfN₄* + H*, by C–H scission"}, {"sort": "an attack at the O that anchors the inhibitor, with a ligand going to the face's Co", "equation": "[C₂H₅O]* + Hf(NMe₂)₄ → NMe₂* + [C₂H₅O]Hf(NMe₂)₃"}], "rates": {"celsius": [150, 250, 350], "gas_pressure_Pa": 10, "log10_collisions_with_a_site_per_second": [4.1, 4.1, 4.0], "the_whole_molecule": {"vibrations": "estimated", "entropy_of_adsorption_J_per_mol_K_at_250_C_and_1_bar": -215, "desorption": {"log10_rate_constant_per_second": {"r²SCAN+rVV10": [12.4, "at once", "at once"], "rev-vdW-DF2": ["at once", "at once", "at once"], "optB88-vdW": [10.2, 11.9, 13.1]}}, "log10_share_of_sites_taken_if_it_did_not_react": {"r²SCAN+rVV10": [-8.3, -9.6, -10.5], "rev-vdW-DF2": [-9.4, -10.5, -11.3], "optB88-vdW": [-6.1, -7.8, -9.0], "spread": [3.3, 2.7, 2.3]}}, "reactions": [{"equation": "Hf(NMe₂)₄ → C₈H₂₃HfN₄* + H*, by C–H scission"}, {"equation": "[C₂H₅O]* + Hf(NMe₂)₄ → NMe₂* + [C₂H₅O]Hf(NMe₂)₃, where the inhibitor's group is in square brackets", "vibrations": "estimated", "over_its_transition_state_from_the_bound_molecule": {"log10_prefactor_per_second_at_250_C": 8.2, "log10_rate_constant_per_second": {"r²SCAN+rVV10": [-14.8, -10.4, -7.4], "rev-vdW-DF2": [-19.2, -13.9, -10.4], "optB88-vdW": [-17.4, -12.5, -9.2], "spread": [4.4, 3.5, 3.0]}}, "log10_rate_per_site_per_second_if_it_were_the_only_reaction": {"r²SCAN+rVV10": [-23.1, -20.1, -18.0], "rev-vdW-DF2": [-28.6, -24.5, -21.6], "optB88-vdW": [-23.5, -20.4, -18.2], "spread": [5.5, 4.4, 3.6]}}]}}, "on_the_layer_with_one_molecule_missing": {"the_layer_alone": {"room_above_the_roomiest_site_Å": 2.9, "moments_muB": {"cell": 202.4}, "work_function_eV": 3.01, "cell's_moment_by_method_muB": {"r²SCAN+rVV10": 202.4, "rev-vdW-DF2": 187.4, "optB88-vdW": 186.5}, "dipole_e_Å": 1.74}, "binding": {"value": {"quantity": "adsorption energy of the whole precursor, which is negative where it binds", "eV": {"r²SCAN+rVV10": -0.66, "optB88-vdW": -0.83, "rev-vdW-DF2": -0.55}, "agreement": "The slab's 3 methods with dispersion agree on the sign, and span 0.28 eV, or 42% of r²SCAN+rVV10's value."}, "held_by": "no bond or hydrogen bond, going by distances", "shortest_distances_Å": {"its Hf to an inhibitor's H": 3.05}, "height_of_its_Hf_above_the_undisturbed_layer's_highest_heavy_atom_Å": 3.6, "bader_charge_of_the_bound_molecule_e": 0.02, "notes_on_the_results": {"doubts": ["The search met a form of the layer that lies 0.18 eV below the one that it was given, and its energies count from that."]}}, "reactions": [{"sort": "scission of its Hf–NMe₂ bond", "equation": "Hf(NMe₂)₄ → Hf(NMe₂)₃* + NMe₂*", "outcome": "DFT converged a saddle. On the way in between the inhibitors, the potential found no hump that lay above both its own top of the reaction and a level 1.1 eV under the gas.", "doubts": ["Some of these results are doubtful; see the notes after them."], "values": [{"quantity": "energy of the saddle, from the layer and the gas apart", "eV": {"r²SCAN+rVV10": 1.44, "optB88-vdW": 1.43, "rev-vdW-DF2": 1.74}, "agreement": "The slab's 3 methods with dispersion agree on the sign, and span 0.31 eV, or 22% of r²SCAN+rVV10's value."}, {"quantity": "barrier, from the bound precursor to the saddle", "eV": {"r²SCAN+rVV10": 2.1, "optB88-vdW": 2.26, "rev-vdW-DF2": 2.29}, "agreement": "The slab's 3 methods with dispersion span 0.19 eV, or 9% of r²SCAN+rVV10's value."}, {"quantity": "reaction energy with all the products on the surface, from the layer and the gas apart", "eV": {"r²SCAN+rVV10": 1.12, "optB88-vdW": 1.12, "rev-vdW-DF2": 1.42}, "agreement": "The slab's 3 methods with dispersion agree on the sign, and span 0.30 eV, or 27% of r²SCAN+rVV10's value."}], "states": [{"state": "the reaction's top", "energy_eV": 1.44, "lengths_Å": {"Hf169–N180": 2.86, "N180–Co107": 2.05}, "height_of_its_Hf_above_the_undisturbed_layer's_highest_heavy_atom_Å": 1.2, "bonded_neighbours_Å": {"Co107": "N180 2.05, 9 Co at 2.36 to 2.59", "Hf169": "N171 2.02, N198 2.02, N189 2.03, H183 2.19, H185 2.26, C179 2.54, C181 2.66", "N180": "C179 1.44, C181 1.45, Co107 2.05"}, "bader_charges_e": {"Co107": 0.22, "Hf169": 2.34, "N180": -1.12}, "moments_muB": {"cell": 202.28, "Co107": 1.82, "Hf169": 0.0, "N180": 0.04}, "work_function_eV": 2.27, "dipole_e_Å": 2.34}, {"state": "the products on the surface", "energy_eV": 1.12, "lengths_Å": {"Hf169–N180": 3.38, "N180–Co107": 2.08}, "height_of_its_Hf_above_the_undisturbed_layer's_highest_heavy_atom_Å": 1.5, "bonded_neighbours_Å": {"Co107": "N180 2.08, 9 Co at 2.37 to 2.54", "Hf169": "N171 2.00, N189 2.01, N198 2.01, H185 2.26, H187 2.32, C181 2.69, C179 2.86", "N180": "C181 1.42, C179 1.43, Co103 2.08, Co107 2.08"}, "bader_charges_e": {"Co107": 0.17, "Hf169": 2.32, "N180": -1.11}, "moments_muB": {"cell": 202.25, "Co107": 1.8, "Hf169": 0.0, "N180": 0.04}, "work_function_eV": 1.87, "dipole_e_Å": 2.67}], "notes_on_the_results": {"doubts": ["Its saddle wasn't followed down to the reactants and the products.", "The search met a form of the layer that lies 0.18 eV below the one that it was given, and its energies count from that."]}}, {"sort": "scission of one of its C–H bonds", "equation": "Hf(NMe₂)₄ → C₈H₂₃HfN₄* + H*, by C–H scission", "outcome": "DFT converged a saddle, which in the learned potential leads from the whole precursor to the products. On the way in between the inhibitors, the potential found no hump that lay above both its own top of the reaction and a level 1.1 eV under the gas.", "values": [{"quantity": "energy of the saddle, from the layer and the gas apart", "eV": {"r²SCAN+rVV10": 0.61, "optB88-vdW": 0.5, "rev-vdW-DF2": 0.79}, "agreement": "The slab's 3 methods with dispersion agree on the sign, and span 0.29 eV, or 48% of r²SCAN+rVV10's value."}, {"quantity": "barrier, from the bound precursor to the saddle", "eV": {"r²SCAN+rVV10": 1.26, "optB88-vdW": 1.34, "rev-vdW-DF2": 1.34}, "agreement": "The slab's 3 methods with dispersion span 0.08 eV, or 6% of r²SCAN+rVV10's value."}, {"quantity": "reaction energy with all the products on the surface, from the layer and the gas apart", "eV": {"r²SCAN+rVV10": -0.18, "optB88-vdW": 0.0, "rev-vdW-DF2": 0.27}, "agreement": "The slab's 3 methods with dispersion disagree on the sign, and span 0.45 eV, or 250% of r²SCAN+rVV10's value."}], "states": [{"state": "the reaction's top", "energy_eV": 0.61, "lengths_Å": {"C199–H203": 1.75, "H203–Co99": 2.13, "C199–Co103": 2.37}, "height_of_its_Hf_above_the_undisturbed_layer's_highest_heavy_atom_Å": 1.9, "bonded_neighbours_Å": {"Co99": "O155 2.03, 9 Co at 2.39 to 2.53", "Co103": "H203 1.62, C199 2.37, 9 Co at 2.40 to 2.53", "C199": "H204 1.09, H205 1.10, N198 1.39, Co103 2.37", "H203": "Co103 1.62"}, "bader_charges_e": {"Co99": 0.23, "Co103": 0.09, "C199": 0.32, "H203": -0.19}, "moments_muB": {"cell": 202.05, "Co99": 1.86, "Co103": 1.54, "C199": -0.09, "H203": -0.02}, "work_function_eV": 2.72, "dipole_e_Å": 1.98}, {"state": "the products on the surface", "energy_eV": -0.18, "lengths_Å": {"C199–H203": 3.93, "H203–Co99": 1.7, "C199–Co103": 2.15}, "height_of_its_Hf_above_the_undisturbed_layer's_highest_heavy_atom_Å": 1.5, "bonded_neighbours_Å": {"Co99": "H203 1.70, O155 2.03, 9 Co at 2.41 to 2.55", "Co103": "C199 2.15, 9 Co at 2.36 to 2.55", "C199": "H204 1.11, H205 1.15, N198 1.44, Co103 2.15, Co107 2.25", "H203": "Co99 1.70, Co100 1.77, Co104 1.79"}, "bader_charges_e": {"Co99": 0.27, "Co103": 0.14, "C199": 0.07, "H203": -0.38}, "moments_muB": {"cell": 202.74, "Co99": 1.81, "Co103": 1.76, "C199": 0.02, "H203": 0.0}, "work_function_eV": 2.81, "dipole_e_Å": 1.91}], "notes_on_the_results": {"doubts": ["The search met a form of the layer that lies 0.18 eV below the one that it was given, and its energies count from that."]}}, {"sort": "an attack at the O that anchors the inhibitor, with a ligand going to the face's Co", "equation": "[C₂H₅O]* + Hf(NMe₂)₄ → NMe₂* + [C₂H₅O]Hf(NMe₂)₃", "outcome": "DFT converged a saddle. On the way in between the inhibitors, the potential found no hump that lay above both its own top of the reaction and a level 1.1 eV under the gas.", "doubts": ["Some of these results are doubtful; see the notes after them."], "values": [{"quantity": "energy of the saddle, from the layer and the gas apart", "eV": {"r²SCAN+rVV10": 0.66, "optB88-vdW": 0.8, "rev-vdW-DF2": 1.18}, "agreement": "The slab's 3 methods with dispersion agree on the sign, and span 0.52 eV, or 79% of r²SCAN+rVV10's value."}, {"quantity": "barrier, from the bound precursor to the saddle", "eV": {"r²SCAN+rVV10": 1.32, "optB88-vdW": 1.63, "rev-vdW-DF2": 1.73}, "agreement": "The slab's 3 methods with dispersion span 0.41 eV, or 31% of r²SCAN+rVV10's value."}, {"quantity": "reaction energy with its last product in the gas, from the layer and the gas apart", "eV": {"r²SCAN+rVV10": -0.4, "optB88-vdW": -0.38, "rev-vdW-DF2": -0.41}, "agreement": "The slab's 3 methods with dispersion agree on the sign, and span 0.03 eV, or 7% of r²SCAN+rVV10's value."}], "states": [{"state": "the reaction's top", "energy_eV": 0.66, "lengths_Å": {"Hf169–O163": 3.28, "Hf169–N171": 2.17, "N171–Co91": 2.49, "O163–Co91": 3.02}, "height_of_its_Hf_above_the_undisturbed_layer's_highest_heavy_atom_Å": 0.7, "bonded_neighbours_Å": {"Co91": "9 Co at 2.43 to 2.55", "O163": "C162 1.43, Co88 2.06, Co106 2.07", "Hf169": "N189 2.02, N198 2.03, N180 2.06, N171 2.17, C170 2.70", "N171": "C172 1.46, C170 1.47, Hf169 2.17"}, "bader_charges_e": {"Co91": 0.15, "O163": -1.16, "Hf169": 2.41, "N171": -1.19}, "moments_muB": {"cell": 202.39, "Co91": 1.85, "O163": 0.1, "Hf169": 0.0, "N171": 0.01}, "work_function_eV": 2.87, "dipole_e_Å": 1.86}, {"state": "the surface without what leaves", "energy_eV": -0.4, "lengths_Å": {"N171–Co91": 2.88}, "bonded_neighbours_Å": {"Co91": "9 Co at 2.34 to 2.50", "N171": "C170 1.46, C172 1.46, Co106 2.01, Co88 2.02"}, "bader_charges_e": {"Co91": 0.03, "N171": -1.11}, "moments_muB": {"cell": 202.31, "Co91": 1.83, "N171": 0.07}, "work_function_eV": 3.04, "dipole_e_Å": 1.72}], "notes_on_the_results": {"doubts": ["Its saddle wasn't followed down to the reactants and the products.", "The surface without what leaves was built afresh from the undisturbed layer, which gave a lower form than the search's own. No path to that form was searched.", "In the learned potential its products didn't keep the equation's bonds while they lay together on the surface, so only their energy apart is given.", "The search met a form of the layer that lies 0.18 eV below the one that it was given, and its energies count from that."]}}], "rates": {"celsius": [150, 250, 350], "gas_pressure_Pa": 10, "log10_collisions_with_a_site_per_second": [4.1, 4.1, 4.0], "the_whole_molecule": {"vibrations": "estimated", "entropy_of_adsorption_J_per_mol_K_at_250_C_and_1_bar": -215, "desorption": {"log10_rate_constant_per_second": {"r²SCAN+rVV10": [12.6, "at once", "at once"], "rev-vdW-DF2": ["at once", "at once", "at once"], "optB88-vdW": [10.5, 12.2, "at once"]}}, "log10_share_of_sites_taken_if_it_did_not_react": {"r²SCAN+rVV10": [-8.4, -9.8, -10.6], "rev-vdW-DF2": [-9.8, -10.8, -11.5], "optB88-vdW": [-6.4, -8.1, -9.2], "spread": [3.4, 2.7, 2.3]}}, "reactions": [{"equation": "Hf(NMe₂)₄ → Hf(NMe₂)₃* + NMe₂*", "note": "By r²SCAN+rVV10 at 150 °C its product mostly falls back, so its rate rests on the assumed further step, and would be higher if that is quicker, as when its parts move apart on the metal or one of them desorbs.", "vibrations": "estimated", "over_its_transition_state_from_the_bound_molecule": {"log10_prefactor_per_second_at_250_C": 10.1, "log10_rate_constant_per_second": {"r²SCAN+rVV10": [-14.4, -9.7, -6.5], "rev-vdW-DF2": [-16.6, -11.5, -8.0], "optB88-vdW": [-16.3, -11.2, -7.8], "spread": [2.2, 1.8, 1.5]}}, "log10_rate_per_site_per_second_if_it_were_the_only_reaction": {"r²SCAN+rVV10": [-30.8, -28.3, -26.6], "rev-vdW-DF2": [-34.4, -31.2, -29.0], "optB88-vdW": [-30.8, -28.3, -26.6], "spread": [3.6, 2.9, 2.4]}}, {"equation": "Hf(NMe₂)₄ → C₈H₂₃HfN₄* + H*, by C–H scission", "note": "By r²SCAN+rVV10 at 150 °C its H could return within a second, so its rate holds only if that H is carried off.", "vibrations": "estimated", "over_its_transition_state_from_the_bound_molecule": {"log10_prefactor_per_second_at_250_C": 11.6, "arrhenius_activation_energy_eV_at_250_C": {"r²SCAN+rVV10": 1.11, "rev-vdW-DF2": 1.19, "optB88-vdW": 1.19}, "log10_rate_constant_per_second": {"r²SCAN+rVV10": [-1.7, 0.9, 2.6], "rev-vdW-DF2": [-2.5, 0.2, 2.0], "optB88-vdW": [-2.5, 0.2, 2.0], "spread": [0.8, 0.7, 0.6]}}, "log10_reverse_rate_constant_per_second": {"r²SCAN+rVV10": [4.4, 6.2, 7.5], "rev-vdW-DF2": [7.5, 8.8, 9.7], "optB88-vdW": [7.7, 8.9, 9.8], "spread": [3.3, 2.7, 2.3]}, "log10_chance_that_a_colliding_molecule_reacts_before_it_leaves": {"r²SCAN+rVV10": [-14.3, -13.0, -12.1], "rev-vdW-DF2": [-16.4, -14.7, -13.6], "optB88-vdW": [-13.0, -12.0, -11.3], "spread": [3.4, 2.7, 2.3]}, "log10_rate_per_site_per_second_if_it_were_the_only_reaction": {"r²SCAN+rVV10": [-10.1, -8.9, -8.0], "rev-vdW-DF2": [-12.3, -10.7, -9.5], "optB88-vdW": [-8.9, -7.9, -7.2], "spread": [3.4, 2.8, 2.3]}}, {"equation": "[C₂H₅O]* + Hf(NMe₂)₄ → NMe₂* + [C₂H₅O]Hf(NMe₂)₃, where the inhibitor's group is in square brackets", "vibrations": "estimated", "over_its_transition_state_from_the_bound_molecule": {"log10_prefactor_per_second_at_250_C": 9.3, "log10_rate_constant_per_second": {"r²SCAN+rVV10": [-5.9, -3.0, -1.0], "rev-vdW-DF2": [-10.7, -6.9, -4.3], "optB88-vdW": [-9.6, -6.0, -3.5], "spread": [4.8, 3.9, 3.3]}}, "log10_rate_per_site_per_second_if_it_were_the_only_reaction": {"r²SCAN+rVV10": [-14.3, -12.8, -11.6], "rev-vdW-DF2": [-20.5, -17.7, -15.8], "optB88-vdW": [-15.9, -14.1, -12.7], "spread": [6.2, 4.9, 4.2]}}]}}, "run_times": ["annealing of the layer with the learned potential PET-MAD and D3(BJ), 2 runs (168 to 176 atoms): 383 to 925 s each on 16 vCPUs (Intel Xeon).", "search for the precursor's poses on the layer with the learned potential PET-MAD and D3(BJ), 2 runs (205 to 213 atoms): 954 to 961 s each on 16 vCPUs (AMD EPYC).", "search for the precursor's reaction in the layer with the learned potential PET-MAD and D3(BJ), 6 runs (205 to 213 atoms): 3,232 to 5,736 s each on 16 vCPUs (AMD EPYC, Intel Xeon).", "r²SCAN+rVV10 relaxation of a molecule in the DFT code, with the learned potential PET-MAD choosing the steps, 3 runs (36 to 37 atoms): 101 to 340 s each on 16 vCPUs (AMD EPYC, Intel Xeon).", "r²SCAN+rVV10 single point of a molecule in the DFT code, with a search for lower electronic states, 3 runs (36 to 37 atoms): 54 to 159 s each on 16 vCPUs (AMD EPYC, Intel Xeon).", "r²SCAN+rVV10 relaxation, with the learned potential PET-MAD choosing the steps, 26 runs (168 to 213 atoms): 554 to 4,109 s each on 32 vCPUs (AMD EPYC, Intel Xeon).", "anneals by molecular dynamics, and relaxations with a learned potential, and not DFT, 10 runs (205 to 213 atoms): 102 to 210 s each on one shared H100.", "r²SCAN+rVV10 single point, with a search for lower electronic states, 17 runs (168 to 213 atoms): 494 to 2,250 s each on 32 vCPUs (AMD EPYC, Intel Xeon).", "r²SCAN+rVV10 search for a saddle in the DFT code, with the learned potential PET-MAD choosing the steps, 10 runs (205 to 213 atoms): 1,698 to 5,865 s each on 32 vCPUs (AMD EPYC, Intel Xeon).", "rev-vdW-DF2 single point, with a search for lower electronic states, 17 runs (168 to 213 atoms): 256 to 1,192 s each on 32 vCPUs (AMD EPYC, Intel Xeon).", "optB88-vdW single point, with a search for lower electronic states, 17 runs (168 to 213 atoms): 239 to 1,123 s each on 32 vCPUs (AMD EPYC, Intel Xeon).", "rev-vdW-DF2 single point of a molecule in the DFT code, with a search for lower electronic states, 3 runs (36 to 37 atoms): 29 to 69 s each on 16 vCPUs (AMD EPYC, Intel Xeon).", "optB88-vdW single point of a molecule in the DFT code, with a search for lower electronic states, 3 runs (36 to 37 atoms): 23 to 33 s each on 16 vCPUs (AMD EPYC)."]}